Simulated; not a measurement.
{"formula": "Y3IrO6", "space_group": "R-3", "property": "surface energy and band edges", "of": {"face": "(1 4 -5 0)", "termination": "YO2, with YIrO2 at 0.25 Å beneath it as cut"}, "method": {"name": "r²SCAN on a slab", "program": "dft", "known_error": "In our r²SCAN tests on ten faces, ionisation energies were 0.8 eV too low on average and up to 1.7 (MgO and ZnO), and seven faces' affinities 0.4 eV off on average and up to 1.2; the surface energy is untested."}, "notes": ["The band edges given are the crystal's own.", "The surface stress is rough: in our test on one face of a metal, it went from 0.8 to 1.9 N/m with the mesh and the thickness.", "The cut breaks 13.5 Y–O (2.26 to 2.33 Å) and 5.4 Ir–O (2.07 to 2.11 Å) bonds per nm², for the two new faces together.", "The slab is bare and stoichiometric. A learned potential (PET-OMat) chose its cut and starting positions, from which r²SCAN relaxed it, with its middle held. A reconstruction may have been missed.", "The remaining notes are on the crystal's structure and ground state.", "In our tests on compounds of Rh, Ir, Pd, Pt or Au with oxygen or a halogen, the gap in r²SCAN was typically 30 to 50% narrower than HSE06's, which may itself be too wide.", "With spin–orbit coupling a gap in r²SCAN is usually too narrow, so it needn't be nearer the real one than the gap without."], "caution": "Some of these results are doubtful; see the notes after them.", "structure": {"cell": {"a": 9.669, "c": 9.996}, "sites": [["Y", "18f", 0.0464, 0.267, 0.1865], ["Ir", "3a", 0, 0, 0], ["Ir", "3b", 0, 0, 0.5], ["O", "18f", 0.0305, 0.197, 0.8939], ["O", "18f", 0.0366, 0.2094, 0.4017]], "relaxed_in": "r²SCAN", "starting_structure": "a calculated one from the Alexandria database", "slab": {"atoms": 200, "thickness_A": 18.3, "surface_cell": {"a": 10.0, "b": 15.14, "gamma": 77.3}}}, "values": {"surface_energy_J_per_m2": 1.75, "ionisation_energy_eV": 3.57, "electron_affinity_eV": 1.11, "work_function_eV": 3.61, "gap_at_face_eV": 0.0, "tensile_surface_stress_averaged_over_directions_N_per_m": 1.3, "outer_atoms_move_out_from_slab_middle_A": {"O": {"least": -0.34, "greatest": -0.16}, "Y": -0.13}}, "ground_state": {"method": "r²SCAN", "program": "dft", "energy_above_hull_meV_per_atom": 78, "magnetic_order": "none"}, "notes_on_the_results": {"notes": ["Relaxing forms new Y–O bonds of 2.29 Å in place of severed ones.", "It moves O atoms by up to 1.7 Å, so the values are of a face that has rearranged, and may no longer end as it was cut.", "The face has states of its own at the Fermi level. Moments or a larger reconstruction could open a gap and lower the energy.", "HSE06 wasn't run on this slab, and so gives no band edges, but it gives the crystal a gap of 3.85 eV.", "The values leave out spin–orbit coupling, which takes the crystal's gap from 2.46 to 2.25 eV, and can move both band edges."]}, "run_times": {"this_property": ["The learned potential PET-OMat, first guess at the structure, which DFT may not use (20 atoms): 10 s on 4 vCPUs (AMD EPYC).", "The learned potential PET-OMat, screening and relaxations of candidate slabs, 5 runs: from 8 s (at most 128 atoms) to 7.6 min (at most 128 atoms, 13 faces) on 16 vCPUs, summing to 15 min.", "r²SCAN single point, 7 runs: from 6 s (20 atoms, 4×4×4 k-mesh) to 4.5 min (120 atoms, 9 k-points, cell with vacuum) on 4 vCPUs, summing to 17 min.", "r²SCAN single point, 13 runs: from 6 s (40 atoms, 32 k-points) to 17 min (200 atoms, 24 k-points, cell with vacuum) on 16 vCPUs, summing to 64 min.", "r²SCAN single point, 3 runs: from 4 s (20 atoms, 720 k-points) to 9 s (60 atoms, 81 k-points, cell with vacuum) on one H100 GPU, summing to 20 s.", "r²SCAN relaxation in a fixed cell, 9 runs (cell with vacuum): from 39 s (80 atoms, 6 k-points, 9 steps) to 11 min (180 atoms, 12 k-points, 7 steps) on 16 vCPUs, summing to 41 min.", "r²SCAN single point with band energies, 3 runs (cell with vacuum): from 6.2 min (200 atoms, 24 k-points, bands at 14 k-points) to 9.9 min (120 atoms, 45 k-points, bands at 17 k-points) on 16 vCPUs, summing to 24 min.", "r²SCAN single point with band energies (20 atoms, 54 k-points, bands at 1 k-point): 11 s on 4 vCPUs (Intel Xeon Platinum 8488C).", "HSE06 single point with band energies (20 atoms, 54 k-points, bands at 1 k-point): 17 s on 16 vCPUs (AMD EPYC).", "HSE06 single point, 2 runs (cell with vacuum): 8.2 min (80 atoms, 8 k-points) and 18 min (120 atoms, 4 k-points) on 16 vCPUs.", "Together these used 47 vCPU-hours and 20 s of an H100.", "These runs were for 6 cuts of its faces together."]}}